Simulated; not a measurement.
{"material": "amorphous N₅₅Si₄₅ at 2.443 g/cm³", "family": "covalent amorphous films", "design": {"base": "Si", "second": "N", "second_percent": 55, "third": null, "third_percent": 0, "fourth": null, "fourth_percent": 0, "packing": 81}, "nominal_atomic_percent": {"N": 55.0, "Si": 45.0}, "method": "One cell of this glass, which learned potentials quenched from the melt and DFT then relaxed. One cell's values scatter about the glass's. Springs hindered gas molecules from forming while it was hot, and where there is Si they also hinder any O from bonding to C or H. The density is an input. So fast a quench leaves far more dangling bonds than a real film has, and the composition may really crystallise or unmix. VASP then calculated the cells in r²SCAN+rVV10 at one k-point, without spin. A cell counts as relaxed if no force is over 0.15 eV/Å. A learned potential proposes how the ions follow a strain or a field, and directions in which it slides are pinned. That can leave one cell's modulus a fifth too high. The moduli are Voigt's averages, an upper bound. Neighbours are counted within 0.4 Å of the sum of their covalent radii but not across four-membered rings, and their means are over the atoms other than hydrogen. The mean bond length averages each kind of bond's median, and leaves out bonds to hydrogen. The formation energy is from the elements' crystals and molecules, whose runs had their own cutoff and k-meshes, with no correction. The electrons' responses are plain r²SCAN's. The spectrum is of independent electrons on a finer mesh, with the empty bands raised by HSE06's shift. The index is at 633 nm, from ε∞ in a finite field, with that spectrum's dispersion. A defect's absorption can pull a cell's index below √ε∞.", "check_against_measurements": {"summary": "Against measurements on deposited films, at their measured densities, this method's mean error, and its root-mean-square error in a change, were: Young's modulus 15% high and 31% (9 cases, and 4 with no value); index 31% high and 76% (10 cases, and 7 with no value); dielectric constant κ 4% low and 23% (13 cases, and 1 with no value). Over amorphous materials of all sorts, they were 1% high and 2% for 50 bond lengths, and 1% high and 13% for 53 coordination numbers. The index did no better than predicting no change. No formation energy or thermal conductivity was compared.", "properties": {"Young's modulus": {"bar": "missed, with an error in a change of 31%, against a bar of 22% and 143% for predicting no change", "least_change_taken_as_resolved": "37%"}, "dielectric constant κ": {"bar": "missed, with an error in a change of 23%, against a bar of 15% and 40% for predicting no change", "least_change_taken_as_resolved": "27%"}, "mean bond length": {"bar": "missed, with an error in a change of 2.7% among films, against a bar of 2% and 22% for predicting no change", "least_change_taken_as_resolved": "4%"}, "mean coordination number": {"bar": "missed, with an error in a change of 13% (15% among films), against a bar of 10% and 69% for predicting no change", "least_change_taken_as_resolved": "17%"}}, "failed": {"refractive index": "an error in a change of 76%, against a bar of 3.5% and 18% for predicting no change"}}, "atoms_in_the_cell": {"N": 54, "Si": 44}, "density_g_per_cm3": 2.443, "youngs_modulus_gpa": 177.694, "mean_coordination": 3.449, "mean_bond_length_angstrom": 1.802, "formation_energy_ev_per_atom": -0.925, "pressure_gpa": -10.489, "bulk_modulus_gpa": 92.017, "shear_modulus_gpa": 75.412, "failures": [], "structure_from_the_learned_potential": {"cubic_cell_side_angstrom": 11.063, "positions_angstrom": {"N": [[5.186, 0.598, 2.46], [7.098, 9.702, 1.214], [7.34, 8.815, 9.312], [3.222, 6.493, 9.775], [9.376, 7.954, 2.114], [4.887, 7.913, 7.897], [9.837, 8.059, 7.759], [0.145, 3.43, 7.421], [3.468, 1.063, 9.521], [2.093, 4.899, 0.909], [4.919, 5.208, 7.595], [9.779, 10.911, 8.374], [5.423, 10.592, 8.074], [9.756, 9.535, 4.943], [0.377, 0.256, 4.303], [3.099, 0.851, 3.78], [8.565, 2.563, 7.436], [2.778, 1.861, 0.914], [4.71, 9.226, 10.287], [10.586, 5.445, 2.735], [0.432, 5.835, 5.901], [9.387, 5.394, 7.915], [9.563, 3.803, 9.876], [8.901, 6.846, 5.311], [8.78, 1.093, 5.47], [1.095, 10.864, 10.316], [5.064, 2.358, 7.522], [2.475, 1.068, 6.32], [9.0, 10.955, 2.748], [7.014, 8.975, 6.324], [3.733, 3.382, 2.577], [9.685, 1.051, 0.033], [2.185, 5.592, 3.663], [5.929, 6.687, 5.295], [0.807, 7.023, 0.848], [7.016, 4.063, 5.706], [8.128, 5.3, 3.363], [4.262, 3.792, 10.378], [0.731, 9.935, 6.541], [1.525, 8.351, 4.506], [0.852, 2.574, 10.17], [0.687, 5.359, 9.513], [6.062, 0.237, 10.655], [9.58, 2.848, 1.802], [2.786, 3.768, 8.389], [5.261, 0.828, 5.505], [9.394, 6.82, 10.407], [1.466, 3.106, 4.662], [9.766, 3.638, 4.859], [9.916, 9.2, 10.578], [3.223, 7.105, 5.891], [4.604, 9.311, 4.464], [7.434, 8.686, 3.863], [4.06, 3.525, 5.391]], "Si": [[1.758, 6.651, 5.017], [10.012, 5.484, 9.584], [10.279, 7.782, 0.558], [9.523, 4.077, 3.107], [1.995, 1.251, 10.549], [9.67, 0.133, 4.333], [1.717, 6.06, 10.708], [9.607, 3.659, 8.117], [6.496, 0.392, 1.27], [10.364, 10.842, 10.137], [8.416, 8.581, 5.334], [10.02, 6.521, 6.763], [3.956, 2.616, 9.025], [4.663, 0.01, 4.072], [3.71, 1.615, 2.352], [8.584, 0.801, 7.296], [3.859, 5.019, 9.079], [3.24, 3.6, 0.866], [2.937, 3.971, 4.029], [2.356, 10.439, 6.961], [8.764, 1.207, 1.555], [6.1, 0.738, 7.076], [3.974, 1.89, 6.053], [1.142, 3.751, 8.835], [0.279, 3.978, 5.718], [1.763, 9.627, 9.12], [7.359, 5.63, 4.933], [4.729, 10.911, 9.649], [6.24, 9.02, 7.9], [8.463, 2.841, 5.723], [5.385, 3.908, 6.509], [3.753, 8.132, 9.304], [10.29, 2.67, 10.993], [10.848, 9.518, 7.849], [6.445, 9.531, 10.692], [8.995, 8.222, 9.397], [6.054, 8.436, 4.849], [1.186, 5.747, 2.162], [9.321, 6.565, 3.189], [4.717, 6.678, 6.675], [0.422, 9.626, 4.936], [3.116, 8.805, 5.371], [8.233, 9.326, 2.445], [1.684, 1.317, 4.74]]}}, "structure_relaxed_by_dft": {"cubic_cell_side_angstrom": 11.063, "positions_angstrom": {"N": [[5.202, 0.629, 2.48], [7.064, 9.678, 1.242], [7.32, 8.81, 9.34], [3.201, 6.52, 9.774], [9.331, 7.903, 2.006], [4.87, 7.98, 7.91], [9.857, 8.072, 7.818], [0.162, 3.433, 7.444], [3.465, 1.081, 9.519], [2.128, 4.915, 0.909], [4.852, 5.273, 7.618], [9.784, 10.914, 8.35], [5.46, 10.651, 8.1], [9.814, 9.413, 4.894], [0.423, 0.198, 4.311], [3.111, 0.874, 3.782], [8.556, 2.576, 7.236], [2.813, 1.871, 0.911], [4.686, 9.266, 10.287], [10.537, 5.299, 2.567], [0.44, 5.899, 5.943], [9.401, 5.375, 7.95], [9.544, 3.732, 9.826], [8.727, 6.838, 5.627], [8.888, 0.938, 5.458], [1.116, 10.868, 10.305], [5.074, 2.401, 7.547], [2.502, 1.054, 6.33], [9.049, 10.86, 2.706], [7.023, 9.081, 6.337], [3.732, 3.398, 2.583], [9.674, 0.996, 0.011], [2.139, 5.576, 3.676], [5.889, 6.813, 5.34], [0.803, 7.027, 0.838], [6.935, 4.264, 5.809], [8.085, 5.381, 3.446], [4.266, 3.819, 10.377], [0.773, 9.842, 6.545], [1.596, 8.365, 4.456], [0.845, 2.552, 10.19], [0.672, 5.323, 9.568], [6.057, 0.25, 10.699], [9.549, 2.774, 1.748], [2.772, 3.772, 8.422], [5.269, 0.872, 5.528], [9.401, 6.799, 10.389], [1.516, 3.089, 4.699], [9.926, 3.699, 4.945], [9.926, 9.192, 10.552], [3.211, 7.141, 5.911], [4.607, 9.37, 4.477], [7.452, 8.686, 3.888], [4.053, 3.556, 5.424]], "Si": [[1.749, 6.666, 5.028], [9.993, 5.422, 9.591], [10.293, 7.777, 0.5], [9.246, 3.809, 3.276], [1.997, 1.267, 10.565], [9.714, 0.02, 4.297], [1.708, 6.063, 10.717], [9.561, 3.636, 8.028], [6.516, 0.378, 1.308], [10.366, 10.828, 10.109], [8.435, 8.53, 5.369], [9.966, 6.522, 6.814], [3.968, 2.637, 9.032], [4.671, 0.06, 4.099], [3.722, 1.64, 2.362], [8.637, 0.843, 7.205], [3.835, 5.052, 9.069], [3.269, 3.624, 0.864], [2.944, 3.976, 4.051], [2.366, 10.446, 6.944], [8.785, 1.152, 1.554], [6.146, 0.782, 7.072], [3.987, 1.941, 6.093], [1.121, 3.733, 8.865], [0.34, 4.013, 5.763], [1.75, 9.666, 9.121], [7.358, 5.748, 5.062], [4.746, 10.956, 9.658], [6.247, 9.072, 7.902], [8.504, 2.753, 5.348], [5.403, 4.004, 6.519], [3.742, 8.159, 9.302], [10.255, 2.638, 10.995], [10.829, 9.536, 7.845], [6.428, 9.54, 10.71], [8.985, 8.207, 9.398], [6.061, 8.51, 4.877], [1.134, 5.681, 2.152], [9.273, 6.373, 2.793], [4.714, 6.738, 6.688], [0.461, 9.574, 4.922], [3.134, 8.81, 5.345], [8.228, 9.268, 2.446], [1.697, 1.316, 4.75]]}}, "run_times": ["melt and quenches on learned NEPs in LAMMPS, and an anneal on PET-MAD-S 1.6, 6 runs (98 to 102 atoms): 5,099 to 6,906 s each on 4 vCPUs (AMD EPYC).", "r²SCAN+rVV10 relaxation in VASP, 6 runs (98 to 102 atoms): 384 to 2,492 s each on 16 vCPUs (AMD EPYC, Intel Xeon).", "r²SCAN response to a field in VASP, 4 runs (98 to 102 atoms): 1,297 to 2,173 s each on 16 vCPUs (AMD EPYC, Intel Xeon).", "r²SCAN response to a field in VASP (again, by damped steps, as the Born charges had missed their sum rule), 4 runs (98 to 102 atoms): 1,870 to 5,010 s each on 16 vCPUs (AMD EPYC, Intel Xeon).", "r²SCAN+rVV10 force constants in VASP, 4 runs (98 to 102 atoms): 773 to 869 s each on 16 vCPUs (AMD EPYC).", "r²SCAN+rVV10 elastic constants in VASP, 6 runs (98 to 102 atoms): 770 to 1,248 s each on 16 vCPUs (AMD EPYC, Intel Xeon).", "HSE06 levels in VASP, 4 runs (98 to 102 atoms): 92 to 218 s each on 16 vCPUs (AMD EPYC, Intel Xeon).", "r²SCAN optical spectrum in VASP, 4 runs (98 to 102 atoms): 347 to 446 s each on 16 vCPUs (AMD EPYC, Intel Xeon)."]}